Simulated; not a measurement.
{"formula": "Rb2PuSnTe4", "space_group": "P2/m", "property": "Mössbauer parameters", "of": {"nucleus": "119Sn"}, "method": {"name": "r²SCAN+rVV10", "program": "dft", "known_error": "In our tests its isomer shifts missed 27 measured ones by 0.12 mm/s on average, and its splittings were typically a quarter off, and too large for tin(II)."}, "notes": ["The parameters are for atoms at rest. Velocities are for the γ ray of 23.87 keV. The splitting has the sign of eQVzz, for the excited level's tabulated quadrupole moment Q of −132 mb (Stone, IAEA, INDC(NDS)-0833, 2021).", "The hyperfine field rests on the calculated magnetic order, leaves out its orbital and dipolar parts, and isn't given as a value. At Sb in Pd₂MnSb it was 15% too large (Phys. Rev. C 13, OSTI 7362589).", "The isomer shift is against CaSnO₃ or SnO₂, from the density at the nucleus by a straight line that is fitted to the measured shifts of 27 sites. How well it ranks similar crystals hasn't been tested.", "Spin–orbit coupling is left out, which can move the gradients at and beside Pu, Sn and Te. In our tests it moved some heavy elements' by next to nothing, and Bi's in Bi₂Se₃ by over half.", "The gradients are those of the magnetic state, whose order, uneven filling of the orbitals or slight distortion can give a site a gradient or an asymmetry that the structure's symmetry forbids.", "A range runs over a site's atoms, which the magnetic state makes differ.", "The remaining notes are on the crystal's structure and ground state.", "A partly filled 5f shell has several states in r²SCAN, and a calculation can end in one that is up to 0.1 eV per atom above the lowest, with another gap and another ranking of the magnetic orders. In our tests, r²SCAN's volumes for metals with moments on plutonium ran from 6% too small to 10% too large.", "The ground state's moments on plutonium are the spins alone, without the orbital moments that spin–orbit coupling brings. The real moments on plutonium, and their order, may be quite different, and in many such metals they vanish.", "DFT can miss strong correlation in the 5f bands of plutonium, so the real states at the Fermi level may be quite different.", "r²SCAN+rVV10 can give a metal moments that are too large, or that the real one lacks, and can choose the wrong order."], "caution": "The crystal's structure or ground state is in some doubt; see the notes after the results.", "values": {"sites": {"Sn": {"isomer_shift_mm_per_s": {"from": 2.77, "to": 3.38}, "quadrupole_splitting_mm_per_s": {"from": -0.22, "to": -0.2}, "Vzz_1e21_V_per_m2": 2.45, "asymmetry": {"from": 0.12, "to": 0.66}, "contact_hyperfine_field_T": null}}}, "structure": {"cell": {"a": 7.992, "b": 4.508, "c": 8.762, "beta": 106.85}, "sites": [["Rb", "1a", 0, 0, 0], ["Rb", "1e", 0.5, 0.5, 0], ["Pu", "1f", 0, 0.5, 0.5], ["Sn", "1g", 0.5, 0, 0.5], ["Te", "2m", 0.2345, 0, 0.7007], ["Te", "2n", 0.266, 0.5, 0.3012]], "relaxed_in": "r²SCAN+rVV10", "starting_structure": "a calculated one from the Alexandria database"}, "ground_state": {"method": "r²SCAN+rVV10", "program": "dft", "energy_above_hull_meV_per_atom": 46, "magnetic_order": "ferromagnetic", "kind_of_order_is_decided_in_this_method": false}, "notes_on_the_results": {"notes": ["At Sn the calculation gives a contact hyperfine field of −38.2 to −11.8 T, counted as positive along the crystal's net spin moment.", "By Löwdin's projections, Sn's valence shell holds 1.67 s and 2.00 p electrons, of which the p orbital along the axis of Vzz holds 0.64 electrons, and the two across it 0.68 each on average. These counts move charge from anions to cations, so they compare only between sites with like neighbours, and to about 0.03 electron. In our tests an imbalance of under 0.2 electron followed the gradient poorly. In a few test crystals an s electron was worth about +3.6 mm/s of shift, and a p electron −0.4.", "The remaining notes are on the crystal's structure and ground state.", "The magnetic order is undecided, since the lowest states are too close to rank with confidence.", "A distortion to a lower symmetry strains the crystal by up to 0.5% and shifts atoms by up to 0.09 Å, which is averaged out in the structure that is given."]}, "run_times": {"this_property": ["r²SCAN+rVV10 single point with electric field gradients, with its SCF unconverged, 2 runs (32 atoms, 96 k-points, spin-polarised): 92 min to 2.7 h each on 16 vCPUs (Intel Xeon).", "r²SCAN+rVV10 single point with electric field gradients, 2 runs (32 atoms, spin-polarised): 37 min (60 k-points) and 2.3 h (96 k-points) on 32 vCPUs (Intel Xeon).", "r²SCAN+rVV10 single point (32 atoms, 96 k-points, spin-polarised): 78 min on 16 vCPUs (Intel Xeon).", "Together these used 180 vCPU-hours."]}}